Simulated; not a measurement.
{"formula": "Fe5Co", "space_group": "P4/mmm", "property": "magnetocrystalline anisotropy and orbital moments", "method": {"name": "r²SCAN with spin–orbit coupling, in the projected form, by second variation, summed by tetrahedra", "program": "dft", "known_error": "On 20 ferromagnetic metals in our tests, given their measured structures and orders, it had the measured easy direction for 16 and the anisotropy constant within a factor of two for 10, but another order can reverse its sign. r²SCAN has no unique form for spins that can tilt. On 60 random magnets with small cells, in the DFT code but with smearing, older PAW data and coarser k-meshes, the spin–orbit part in its multicollinear form, which we trust less, differed from the projected form's by a median of 21%, and had the other sign for 6. In the projected form, second variation came within 10% of self-consistent runs for 56 of the 58 of those that had both."}, "notes": ["The anisotropy is for 0 K, and includes the dipolar energy. We haven't tested the orbital moments against measurements.", "An element's sites are numbered as they come in the structure.", "The remaining notes are on the crystal's structure and ground state.", "r²SCAN puts the magnetic metals Cr, Fe and Co too low in energy beside many of their compounds, so one that has been made can seem unstable, most of all where that element is among its competing phases.", "r²SCAN can give a metal moments that are too large, or that the real one lacks, and can choose the wrong order."], "structure": {"cell": {"a": 2.839, "c": 8.613}, "sites": [["Fe", "1a", 0, 0, 0], ["Fe", "2g", 0, 0, 0.3374], ["Fe", "2h", 0.5, 0.5, 0.1666], ["Co", "1d", 0.5, 0.5, 0.5]], "relaxed_in": "r²SCAN", "starting_structure": "a calculated one from the Alexandria database"}, "values": {"anisotropy_constant_MJ_per_m3": -0.19, "anisotropy_energy_meV_per_magnetic_atom": -0.014, "easy_plane_at_right_angles_to": "c", "direction_is_clear_of_the_k_point_error": true, "field_that_turns_it_out_of_the_plane_T": 0.19, "spin_magnetisation_T": 2.52, "orbital_moments_μB": {"spins along c": {"Fe1": 0.047, "Fe2": 0.048, "Fe3": 0.048, "Co": 0.066}, "spins along a": {"Fe1": 0.046, "Fe2": 0.048, "Fe3": 0.048, "Co": 0.067}}}, "ground_state": {"method": "r²SCAN", "program": "dft", "energy_above_hull_meV_per_atom": 1, "magnetic_order": "ferromagnetic"}, "notes_on_the_results": {"notes": ["Spin–orbit coupling is added to the collinear state by second variation. In r²SCAN the spin moments within atomic spheres are Fe1 2.73, Fe2 2.90, Fe3 2.76, Co 1.89 μB. The magnetic atoms are taken to be those of Fe1, Fe2, Fe3 and Co.", "The spins lie in the plane at right angles to c. Along c they cost 0.0138 meV per magnetic atom more, so K = −0.191 MJ/m³, to within about 0.024 from the k-points and how they are summed.", "In meV per magnetic atom, the energy along a less that along c is made of −0.0098 from spin–orbit coupling in second variation with smearing, −0.0035 from removing the smearing and −0.0005 from the dipolar fields between the atoms (without a sample's shape). Half the change in each element's spin–orbit energy is Fe −0.0042, Co −0.0055. That splits what two elements cause together equally between them, and would add up to the first part if second order were exact.", "Orbital moments are means over a site's atoms, projected on orthogonalised (Löwdin) atomic orbitals, in second variation, and positive where parallel to the atom's spin.", "As a magnet it has no easy axis, and so no magnetic hardness.", "The dipolar part is summed over the spin density of the run without spin–orbit coupling. It leaves out each atom's field on itself, taking an atom to be all the points that lie nearest to it.", "In its projected form, r²SCAN sees the spin density only along the direction that is being tested, so a tilt of the spins away from that direction has no exchange field.", "The finest k-mesh has 3,888 points. The directions' energies are summed on it by tetrahedra, which have no smearing but converge more slowly with the k-mesh. The density, the spin and orbital moments and the elements' shares have a Gaussian smearing of 0.1 eV. The PAW data and the cutoff, of 561 eV, are the defaults of the DFT code."]}, "run_times": {"this_property": ["r²SCAN single point (6 atoms, 486 k-points, spin-polarised): 10 s on 4 vCPUs (Intel Xeon).", "NumPy and SciPy, dipolar sum over the spin density: 2 s on 4 vCPUs (Intel Xeon).", "r²SCAN single point with force-theorem magnetic anisotropy, continued from the converged state (6 atoms, 486 k-points, 3,888-point k-mesh for the non-self-consistent bands, spin-polarised): 1.8 min on 4 vCPUs (Intel Xeon).", "Together these used 7.9 vCPU-minutes."]}}